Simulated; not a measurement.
{"formula": "SrEuMnO4", "space_group": "I4mm", "property": "optical response and colour of a metal", "method": {"name": "r²SCAN+U (U = 1.7 eV on Mn)", "program": "dft", "known_error": "In our tests on 21 metals, its reflectance near 633 nm missed the measured one by 4 percentage points in the median, but by 19 to 28 in copper, TiN and AuAl₂, and in an earlier test by 38 in VN."}, "notes": ["The spectrum is that of independent particles, without local fields or spin–orbit coupling. The free electrons' damping isn't calculated, but taken as 0.1 eV. The transitions between bands are smeared by 0.1 eV, and their lifetimes, which would smooth peaks and dips, are left out.", "A reflectance is a flat surface's at normal incidence, and the colour is that of its mirror reflection in daylight. They and ε are means over polarisations. The film is free-standing and has that mean ε, and the sunlight is AM1.5G. The sphere is far smaller than the wavelength, and a value for a range is a mean over photon energy. The dip is the lowest clear local minimum from 390 to 750 nm, and its place is only rough.", "These are the figures of the magnetic order that is given, and can change much with that order. The plasma energy and colour can be far off if the moments are false. r²SCAN+U misplaces the f levels of Eu, so the transitions from or to them are unreliable.", "The lowest plasmon is taken as the first energy at which ε₁ rises through zero with an ε₂ under 2, or under 5 if that zero is sharp. The strongest peak of energy loss can lie far higher. Over 8 eV ε₁ often grazes zero, so the plasmon can be many eV wide, and another zero could have counted. Its energy hasn't been tested against measurement.", "The remaining notes are on the crystal's structure and ground state.", "r²SCAN puts Eu's filled 4f levels too high, which narrows the gap of a compound of divalent Eu or closes it, and its volume can be 5% too small. It also binds trivalent Eu too weakly, by about 0.6 eV for each Eu atom beyond its usual error, in our test against measurement.", "r²SCAN+U can choose the wrong magnetic order, or give one to a crystal that really has none."], "caution": "The crystal's structure or ground state is in some doubt; see the notes after the results.", "values": {"unscreened_plasma_energy_of_free_electrons_eV": 2.54, "least_unscreened_plasma_energy_over_polarisations_eV": 0.25, "polarisation_of_plasmon_and_onset": "across c", "lowest_plasmon_eV": 12.06, "interband_onset_eV": 0.73, "reflectance_percent": {"450 nm": 12, "550 nm": 11, "633 nm": 15, "650 nm": 16}, "permittivity_at_633_nm": {"ε1": 2.8, "ε2": 1.2}, "dip_in_reflectance": {"wavelength_nm": 580, "reflectance_percent": 11}, "interband_ε2": {"0.5 eV": 0.79, "0.75 eV": 0.77, "1 eV": 1.8, "1.25 eV": 1.9, "1.5 eV": 1.8, "2 eV": 0.98, "3 eV": 1.3, "5 eV": 5.4}, "colour_CIELAB": {"L*": 40, "a*": 6, "b*": -3, "C*": 6}, "sunlight_absorbed_by_an_opaque_piece_percent": 76, "daylight_through_a_10_nm_film_percent": 87, "width_of_hyperbolic_range_eV": 0.66, "absorption_of_a_small_sphere_in_water_um2_per_um3": {"400 to 700 nm": 7.4, "700 to 1350 nm": 16}, "mean_interband_ε2_from_800_to_2500_nm": 1.4}, "structure": {"cell": {"a": 3.853, "c": 12.18}, "sites": [["Sr", "2a", 0, 0, 0], ["Eu", "2a", 0, 0, 0.2831], ["Mn", "2a", 0, 0, 0.6425], ["O", "2a", 0, 0, 0.4802], ["O", "2a", 0, 0, 0.8028], ["O", "4b", 0, 0.5, 0.1484]], "relaxed_in": "r²SCAN+U (U = 1.7 eV on Mn)", "starting_structure": "a calculated one, made by putting other elements into a structure from the Materials Project or the Crystallography Open Database and relaxing it with the learned potential PET-OMat"}, "ground_state": {"method": "r²SCAN+U", "program": "dft", "energy_above_hull_meV_per_atom": 0, "magnetic_order": "ferrimagnetic", "kind_of_order_is_decided_in_this_method": false}, "notes_on_the_results": {"notes": ["The free electrons' plasma energy is 2.54 eV (3.1 across c and 0.2 along c). The plasmon is given for light polarised across c, where the crystal conducts best. That polarisation's ε₁ first rises through zero at 1.44 eV, but with an ε₂ of 3.0 that is too damped to count as a plasmon. With such a loss a zero counts only if its width is under a fifth of its energy, and this one's width is more than that energy. The lowest zero that is sharp, or has little loss, is the plasmon at 12.06 eV.", "Up to 8 eV, the mean ε₂ of the transitions between bands has local peaks of 1.9 at 1.2 eV, 1.6 at 3.3 eV, 5.5 at 5.0 eV and 4.2 at 7.1 eV. For light polarised across c, the ε₂ of the transitions between bands first reaches 1 at 0.73 eV. A clear window, in which it stays under 1 just above the plasmon, is looked for only where the plasmon lies under 5 eV.", "At 633 nm, depending on the polarisation, it reflects 12% across c and 20% along c, a contrast of 8 points.", "Between 0.5 and 5 eV, a small sphere of it in water absorbs with its most prominent peak at 0.99 eV, where its cross-section for each volume is 19 μm² per μm³ and ε is −3.2 + 3.7i for the polarisation that absorbs most. By 5 eV that cross-section has risen further, to 26. The sphere's plasmon needs ε₁ near −3.5 and a small ε₂.", "From 0.3 eV, the lowest energy that is looked at, to 0.96 eV the crystal is hyperbolic: ε₁ is negative for one polarisation and positive for another, and in both larger in size than ε₂. The loss matters least at 0.60 eV, where ε is −20 + 4.9i across c and 5.3 + 0.21i along c. Its upper end is set by the negative ε₁, and just beyond it ε is −3.5 + 3.6i across c.", "The remaining notes are on the crystal's structure and ground state.", "Its Eu has a moment of about 6 μB, which marks it as trivalent, or nearly so. The real trivalent ion has no moment in its ground state, since its orbital moment, which is left out here, cancels its spin. r²SCAN+U also puts its one empty majority-spin 4f level at or just above the Fermi level, which closes any real gap or makes it far too narrow.", "The magnetic order is undecided, since the lowest states are too close to rank with confidence.", "The Mn ions lie on a symmetry axis and, by a rough count from the net moment, may have their d level partly filled. Uniform strains that split it led to no clearly lower state, but no run started from a Jahn–Teller distortion that alternates from ion to ion. So r²SCAN+U could have missed a gap that needs such a distortion, or an order of the orbitals or charges.", "The crystal comes out as a metal with its U, which suits insulators: a U favours moments, and an order of charges or orbitals that would open a gap can be missed."]}, "run_times": {"this_property": ["r²SCAN+U single point with independent-particle optics (7 atoms, 972 k-points, 486-point k-mesh for the optics, 87 bands, k·p interpolation between the k-points, spin-polarised): 1.7 min on 4 vCPUs (AMD EPYC)."]}}